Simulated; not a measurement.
{"material": "amorphous Ta₀.₆Nb₀.₄O₂.₅ on Si₃Ge", "family": "amorphous insulators on silicon, germanium and other cubic channels", "design": {"channel": "Si3Ge", "host": "Ta", "guest": "Nb", "share": 0.4, "nitrogen": 0}, "what": "one periodic stack of amorphous Ta₀.₆Nb₀.₄O₂.₅ and Si₃Ge(001), with two interfaces", "formula": "Nb13Ta19Ge24O96Si64", "method": "A stack is periodic, with two abrupt interfaces on Si₃Ge(001), and has no native oxide, interlayer, hydrogen or fixed charge. The insulator has just enough extra anions to take the electrons of the faces' cut bonds. The channel is an unstrained, ordered cell of eight atoms, and not a random alloy. The insulator was melted and quenched between the faces by the learned potential PET-MAD, with every mass set to 25 u, under restraints that keep the channel whole, its back bonds free of anions, the anions apart and the film unpolarised. Then r²SCAN relaxed it for up to about eight steps at one k-point, with the channel's inner planes held, and lined up the two sides by the potentials at their atoms. The insulator's edges are medians over 6 cells of the glass alone, which PET-MAD quenched and r²SCAN relaxed. They are from PBE0 with 1/ε∞ of exact exchange, in one snapshot of PET-MAD's zero-point and 300 K vibrations. The channel's edges are HSE06's at r²SCAN's lattice, with the valence edge raised as spin–orbit coupling raises r²SCAN's. The code is our DFT code, but for the channel's lattice and spin–orbit shift and the glass's ε∞, which are VASP's.", "check_against_measurements": {"summary": "This method failed its check, against internal photoemission from one group on 12 channels and photoemission from seven groups on silicon. Between channels, a change in the insulator's conduction edge over the channel's valence edge was 0.68 eV off (root mean square), where 0.5 was allowed and predicting no change gives 0.70. A change of insulator was 0.69 eV off for electrons, against 0.64, and 0.87 for holes, against 0.92. Without silica, both were about twice as far off as predicting no change. Against internal photoemission, the conduction edges of insulators other than silica lay 0.5 eV too low on silicon, on average, and 0.5 eV too high on germanium. Barriers for holes were 0.7 eV too high on average, and Al₂O₃'s and HfO₂'s on silicon 0.9 to 2.3 eV too high. Nine of the alloy channels weren't compared, SiGe among them. The channel's gap, which the barrier for electrons subtracts, is unchecked, as are the density, the permittivity and the bonds.", "properties": {}}, "caveats": ["The potential feels no long-range field, and it sets where the ions near the interface end up, and so the interface's dipole. Melting eight pairs again in r²SCAN moved their mean barriers by up to 0.7 eV, and the standard errors leave that out.", "A stack has a gap if r²SCAN gives it over 0.3 eV at its one k-point. The others are averaged in, and the mean is unsound if they are the majority.", "By our own rule, a cell is partly crystallised if its cations' strongest Bragg peak is over half a perfect crystal's. Glassy ones have 0.15 to 0.4 of it, and some lie between.", "The hybrid's gaps of these glasses can miss those of real films by about 2 eV either way. Silica's is 9.9 eV against a measured 8.9 (Afanas'ev and Stesmans, 2000)."], "against_photoemission": "This very pair wasn't compared. In the check's Ta₂O₅ on Si, the barrier for holes is 0.53 eV above one group's measured value. This design may miss by another amount.", "this_stack": {"electron_barrier_ev": 0.313, "hole_barrier_ev": 4.203, "r2scan_gap_at_one_k_point_ev": 0.038}, "mean_of_all_stacks": {"electron_barrier_ev": 0.557, "hole_barrier_ev": 3.958, "percent_with_a_gap": 70.0}, "partly_crystallised": false, "strongest_bragg_peak_of_the_cations": 0.346, "mean_atom_of_the_channel_faces": {"bonds_to_insulator_anions": 2.125, "bonds_to_insulator_cations": 0.0, "bonds_along_the_face": 0.0, "share_with_under_four_bonds": 0.0}, "largest_force_left_ev_angstrom": 0.345, "quench_ps": 13.8, "structure_from_learned_potential": {"lattice_angstrom": [[10.99, 0.0, 0.0], [0.0, 10.99, 0.0], [0.0, 0.0, 33.363]], "sites_fractional": [["Si", 0.9611, 0.9575, 0.4163], ["Si", 0.2622, 0.2547, 0.4116], ["Si", 0.9756, 0.5025, 0.4138], ["Si", 0.2892, 0.7889, 0.4141], ["Si", 0.4714, 0.0106, 0.4113], ["Si", 0.8334, 0.2701, 0.4377], ["Si", 0.5687, 0.5433, 0.417], ["Si", 0.7549, 0.7584, 0.4048], ["Ge", 0.124, 0.384, 0.3757], ["Si", 0.3659, 0.1301, 0.3657], ["Ge", 0.1229, 0.8708, 0.3744], ["Si", 0.3977, 0.636, 0.3771], ["Ge", 0.6318, 0.3675, 0.3747], ["Si", 0.8769, 0.133, 0.3801], ["Ge", 0.6179, 0.8908, 0.3727], ["Si", 0.8777, 0.6296, 0.3668], ["Si", 0.002, 0.2509, 0.3331], ["Ge", 0.2424, 0.9973, 0.3285], ["Si", 0.0045, 0.7514, 0.3286], ["Ge", 0.2587, 0.5085, 0.3336], ["Si", 0.5012, 0.2553, 0.3294], ["Ge", 0.7528, 0.0122, 0.3321], ["Si", 0.5041, 0.7553, 0.33], ["Ge", 0.7484, 0.4957, 0.3294], ["Si", 0.1236, 0.1264, 0.2882], ["Si", 0.3764, 0.3736, 0.2882], ["Si", 0.1236, 0.6264, 0.2882], ["Si", 0.3764, 0.8736, 0.2882], ["Si", 0.6236, 0.1264, 0.2882], ["Si", 0.8764, 0.3736, 0.2882], ["Si", 0.6236, 0.6264, 0.2882], ["Si", 0.8764, 0.8736, 0.2882], ["Si", 0.9986, 0.0014, 0.248], ["Si", 0.2514, 0.2486, 0.248], ["Si", 0.9986, 0.5014, 0.248], ["Si", 0.2514, 0.7486, 0.248], ["Si", 0.4986, 0.0014, 0.248], ["Si", 0.7514, 0.2486, 0.248], ["Si", 0.4986, 0.5014, 0.248], ["Si", 0.7514, 0.7486, 0.248], ["Ge", 0.1236, 0.3736, 0.2068], ["Si", 0.3764, 0.1264, 0.2068], ["Ge", 0.1236, 0.8736, 0.2068], ["Si", 0.3764, 0.6264, 0.2068], ["Ge", 0.6236, 0.3736, 0.2068], ["Si", 0.8764, 0.1264, 0.2068], ["Ge", 0.6236, 0.8736, 0.2068], ["Si", 0.8764, 0.6264, 0.2068], ["Si", 0.9986, 0.2486, 0.1647], ["Ge", 0.2514, 0.0014, 0.1647], ["Si", 0.9986, 0.7486, 0.1647], ["Ge", 0.2514, 0.5014, 0.1647], ["Si", 0.4986, 0.2486, 0.1647], ["Ge", 0.7514, 0.0014, 0.1647], ["Si", 0.4986, 0.7486, 0.1647], ["Ge", 0.7514, 0.5014, 0.1647], ["Si", 0.1236, 0.1264, 0.1235], ["Si", 0.3764, 0.3736, 0.1235], ["Si", 0.1236, 0.6264, 0.1235], ["Si", 0.3764, 0.8736, 0.1235], ["Si", 0.6236, 0.1264, 0.1235], ["Si", 0.8764, 0.3736, 0.1235], ["Si", 0.6236, 0.6264, 0.1235], ["Si", 0.8764, 0.8736, 0.1235], ["Si", 0.0063, 0.9939, 0.0859], ["Si", 0.2538, 0.2491, 0.0803], ["Si", 0.9998, 0.5008, 0.0816], ["Si", 0.2494, 0.7489, 0.0831], ["Si", 0.4962, 0.0068, 0.0805], ["Si", 0.7509, 0.2497, 0.0846], ["Si", 0.4996, 0.4961, 0.086], ["Si", 0.7492, 0.7507, 0.0843], ["Ge", 0.1147, 0.3641, 0.0387], ["Si", 0.3879, 0.14, 0.0347], ["Ge", 0.1165, 0.865, 0.0412], ["Si", 0.3754, 0.619, 0.046], ["Ge", 0.5963, 0.3472, 0.0462], ["Si", 0.8874, 0.1245, 0.0492], ["Ge", 0.6182, 0.8693, 0.0423], ["Si", 0.8696, 0.6264, 0.043], ["Si", 0.0139, 0.2076, 0.9992], ["Ge", 0.2356, 0.0092, 0.0016], ["Si", 0.957, 0.7755, 0.9998], ["Ge", 0.2608, 0.4867, 0.001], ["Si", 0.4492, 0.2693, 0.9759], ["Ge", 0.7676, 0.9956, 0.0089], ["Si", 0.5254, 0.706, 0.0059], ["Ge", 0.7206, 0.4935, 0.0117], ["O", 0.223, 0.7309, 0.4524], ["O", 0.0373, 0.4936, 0.7573], ["Nb", 0.3368, 0.3007, 0.5496], ["O", 0.8054, 0.0753, 0.7643], ["O", 0.4314, 0.9786, 0.8244], ["O", 0.4674, 0.2827, 0.5134], ["O", 0.0071, 0.2587, 0.7587], ["O", 0.2428, 0.6904, 0.5315], ["O", 0.5044, 0.1295, 0.7556], ["Ta", 0.7963, 0.5124, 0.8736], ["O", 0.5063, 0.1724, 0.8758], ["O", 0.046, 0.5794, 0.542], ["O", 0.237, 0.6893, 0.7133], ["Nb", 0.8273, 0.8011, 0.8559], ["O", 0.9976, 0.0985, 0.5402], ["O", 0.0267, 0.5668, 0.454], ["Nb", 0.087, 0.6247, 0.9187], ["O", 0.6806, 0.092, 0.6665], ["Ta", 0.9934, 0.0764, 0.5949], ["O", 0.804, 0.6711, 0.896], ["O", 0.1868, 0.1887, 0.4486], ["Nb", 0.773, 0.2331, 0.6736], ["O", 0.6692, 0.847, 0.6522], ["O", 0.2512, 0.2028, 0.7488], ["O", 0.4465, 0.7515, 0.9677], ["O", 0.9633, 0.2733, 0.8502], ["O", 0.0715, 0.0794, 0.899], ["O", 0.5137, 0.4409, 0.7118], ["O", 0.1105, 0.482, 0.617], ["Ta", 0.6538, 0.1709, 0.7736], ["O", 0.6289, 0.328, 0.6483], ["O", 0.6718, 0.8704, 0.8595], ["O", 0.0185, 0.0123, 0.4591], ["O", 0.4618, 0.6861, 0.8895], ["Ta", 0.3633, 0.2635, 0.8843], ["O", 0.4943, 0.683, 0.7054], ["O", 0.945, 0.2453, 0.472], ["Ta", 0.0818, 0.3935, 0.8599], ["O", 0.5181, 0.5602, 0.7867], ["O", 0.0679, 0.0781, 0.8049], ["Nb", 0.231, 0.0341, 0.8132], ["O", 0.1228, 0.117, 0.9866], ["O", 0.0876, 0.8336, 0.6735], ["O", 0.3906, 0.4033, 0.9843], ["Ta", 0.9633, 0.0976, 0.7489], ["O", 0.6273, 0.6129, 0.9896], ["O", 0.582, 0.2812, 0.9552], ["O", 0.5134, 0.1137, 0.4446], ["O", 0.1581, 0.5578, 0.8622], ["O", 0.6442, 0.002, 0.5816], ["O", 0.8086, 0.1403, 0.9017], ["Ta", 0.5329, 0.2869, 0.4597], ["Ta", 0.6129, 0.4577, 0.7575], ["Nb", 0.0502, 0.3581, 0.6473], ["Nb", 0.1811, 0.5948, 0.5725], ["O", 0.092, 0.7188, 0.7868], ["Ta", 0.9454, 0.1078, 0.8694], ["O", 0.7072, 0.2608, 0.463], ["O", 0.8549, 0.8539, 0.4269], ["O", 0.2266, 0.739, 0.902], ["Nb", 0.5509, 0.0086, 0.8578], ["O", 0.9043, 0.9486, 0.8487], ["O", 0.9398, 0.7005, 0.7269], ["Nb", 0.2133, 0.8752, 0.6387], ["O", 0.2056, 0.2149, 0.5288], ["O", 0.2646, 0.0052, 0.6806], ["O", 0.1683, 0.3692, 0.8113], ["Nb", 0.7394, 0.9889, 0.6216], ["O", 0.9019, 0.9328, 0.605], ["O", 0.0123, 0.8029, 0.4995], ["O", 0.9783, 0.4922, 0.9024], ["O", 0.3775, 0.9038, 0.4283], ["Nb", 0.4633, 0.3376, 0.6543], ["Ta", 0.1562, 0.3524, 0.7547], ["Ta", 0.1706, 0.7226, 0.8383], ["O", 0.6444, 0.5497, 0.8506], ["O", 0.3623, 0.2174, 0.9387], ["Ta", 0.0849, 0.7813, 0.7283], ["O", 0.7515, 0.3707, 0.8979], ["O", 0.0398, 0.9406, 0.7414], ["O", 0.3315, 0.6645, 0.8238], ["O", 0.7867, 0.4074, 0.9736], ["O", 0.715, 0.2781, 0.7259], ["Ta", 0.5171, 0.828, 0.6758], ["O", 0.6228, 0.3308, 0.7951], ["O", 0.2914, 0.459, 0.555], ["O", 0.3792, 0.3187, 0.4334], ["O", 0.8669, 0.8838, 0.9856], ["O", 0.0176, 0.7352, 0.8698], ["O", 0.3926, 0.8387, 0.639], ["O", 0.2951, 0.4662, 0.7467], ["O", 0.8631, 0.41, 0.4257], ["O", 0.4145, 0.425, 0.8677], ["O", 0.7179, 0.106, 0.9747], ["Ta", 0.368, 0.8204, 0.9245], ["O", 0.3968, 0.2805, 0.6029], ["Ta", 0.0706, 0.1475, 0.4883], ["O", 0.1916, 0.3259, 0.8939], ["O", 0.9033, 0.5024, 0.827], ["Ta", 0.4671, 0.5786, 0.848], ["O", 0.6661, 0.6551, 0.4279], ["O", 0.3581, 0.4892, 0.658], ["O", 0.1363, 0.3603, 0.6943], ["O", 0.147, 0.9856, 0.6036], ["O", 0.8361, 0.7265, 0.8065], ["Nb", 0.1035, 0.68, 0.4918], ["Ta", 0.9135, 0.592, 0.7748], ["O", 0.9183, 0.1409, 0.6959], ["O", 0.4116, 0.2138, 0.6845], ["O", 0.4721, 0.9388, 0.9053], ["Ta", 0.7576, 0.2533, 0.945], ["O", 0.9297, 0.2377, 0.9615], ["O", 0.8451, 0.1504, 0.617], ["O", 0.6655, 0.0983, 0.8235], ["O", 0.8831, 0.3686, 0.6577], ["O", 0.2767, 0.9276, 0.9567], ["O", 0.2083, 0.8931, 0.8424], ["O", 0.081, 0.2147, 0.6187], ["O", 0.4861, 0.9515, 0.7097], ["O", 0.1924, 0.5479, 0.955], ["Nb", 0.3516, 0.0776, 0.7219], ["O", 0.287, 0.1665, 0.8444], ["Ta", 0.3589, 0.5671, 0.7079], ["O", 0.0071, 0.714, 0.9583], ["O", 0.281, 0.9732, 0.7625], ["O", 0.5499, 0.4641, 0.4583], ["O", 0.7681, 0.5303, 0.7522], ["O", 0.196, 0.7236, 0.6115]]}, "structure_after_r2scan": {"lattice_angstrom": [[10.99, 0.0, 0.0], [0.0, 10.99, 0.0], [0.0, 0.0, 33.363]], "sites_fractional": [["Si", 0.958, 0.949, 0.4129], ["Si", 0.2575, 0.2513, 0.4098], ["Si", 0.9733, 0.4976, 0.4115], ["Si", 0.288, 0.7859, 0.413], ["Si", 0.4683, 0.0087, 0.4097], ["Si", 0.8272, 0.2636, 0.4346], ["Si", 0.5648, 0.5381, 0.416], ["Si", 0.7513, 0.7522, 0.4032], ["Ge", 0.1232, 0.3833, 0.3746], ["Si", 0.3634, 0.1284, 0.3648], ["Ge", 0.1222, 0.8661, 0.3728], ["Si", 0.3962, 0.6329, 0.3764], ["Ge", 0.6279, 0.3713, 0.372], ["Si", 0.8756, 0.1274, 0.3783], ["Ge", 0.6159, 0.8889, 0.3726], ["Si", 0.8759, 0.6264, 0.3657], ["Si", 0.0013, 0.249, 0.3326], ["Ge", 0.2414, 0.995, 0.3277], ["Si", 0.0025, 0.7485, 0.3277], ["Ge", 0.2587, 0.5079, 0.3327], ["Si", 0.4993, 0.2526, 0.3287], ["Ge", 0.7514, 0.0089, 0.3313], ["Si", 0.5028, 0.7536, 0.3299], ["Ge", 0.7485, 0.496, 0.3279], ["Si", 0.1236, 0.1264, 0.2882], ["Si", 0.3764, 0.3736, 0.2882], ["Si", 0.1236, 0.6264, 0.2882], ["Si", 0.3764, 0.8736, 0.2882], ["Si", 0.6236, 0.1264, 0.2882], ["Si", 0.8764, 0.3736, 0.2882], ["Si", 0.6236, 0.6264, 0.2882], ["Si", 0.8764, 0.8736, 0.2882], ["Si", 0.9986, 0.0014, 0.248], ["Si", 0.2514, 0.2486, 0.248], ["Si", 0.9986, 0.5014, 0.248], ["Si", 0.2514, 0.7486, 0.248], ["Si", 0.4986, 0.0014, 0.248], ["Si", 0.7514, 0.2486, 0.248], ["Si", 0.4986, 0.5014, 0.248], ["Si", 0.7514, 0.7486, 0.248], ["Ge", 0.1236, 0.3736, 0.2068], ["Si", 0.3764, 0.1264, 0.2068], ["Ge", 0.1236, 0.8736, 0.2068], ["Si", 0.3764, 0.6264, 0.2068], ["Ge", 0.6236, 0.3736, 0.2068], ["Si", 0.8764, 0.1264, 0.2068], ["Ge", 0.6236, 0.8736, 0.2068], ["Si", 0.8764, 0.6264, 0.2068], ["Si", 0.9986, 0.2486, 0.1647], ["Ge", 0.2514, 0.0014, 0.1647], ["Si", 0.9986, 0.7486, 0.1647], ["Ge", 0.2514, 0.5014, 0.1647], ["Si", 0.4986, 0.2486, 0.1647], ["Ge", 0.7514, 0.0014, 0.1647], ["Si", 0.4986, 0.7486, 0.1647], ["Ge", 0.7514, 0.5014, 0.1647], ["Si", 0.1236, 0.1264, 0.1235], ["Si", 0.3764, 0.3736, 0.1235], ["Si", 0.1236, 0.6264, 0.1235], ["Si", 0.3764, 0.8736, 0.1235], ["Si", 0.6236, 0.1264, 0.1235], ["Si", 0.8764, 0.3736, 0.1235], ["Si", 0.6236, 0.6264, 0.1235], ["Si", 0.8764, 0.8736, 0.1235], ["Si", 0.0072, 0.9924, 0.0855], ["Si", 0.2537, 0.2485, 0.0798], ["Si", 0.0007, 0.4997, 0.0815], ["Si", 0.2503, 0.7468, 0.0823], ["Si", 0.498, 0.0049, 0.0806], ["Si", 0.7498, 0.251, 0.0844], ["Si", 0.5003, 0.4951, 0.085], ["Si", 0.7517, 0.7475, 0.0843], ["Ge", 0.1124, 0.3626, 0.0377], ["Si", 0.388, 0.1367, 0.0341], ["Ge", 0.1146, 0.86, 0.0397], ["Si", 0.3769, 0.6191, 0.0434], ["Ge", 0.5956, 0.3451, 0.044], ["Si", 0.8864, 0.1235, 0.0494], ["Ge", 0.6214, 0.8676, 0.0428], ["Si", 0.8683, 0.6205, 0.042], ["Si", 0.0113, 0.2034, 0.9989], ["Ge", 0.2332, 0.0064, 0.0017], ["Si", 0.9542, 0.7699, 0.9994], ["Ge", 0.2615, 0.481, 0.0002], ["Si", 0.4464, 0.2589, 0.9757], ["Ge", 0.7704, 0.9922, 0.0096], ["Si", 0.5299, 0.7087, 0.0049], ["Ge", 0.72, 0.4906, 0.0094], ["O", 0.2271, 0.7296, 0.4527], ["O", 0.0266, 0.4501, 0.7515], ["Nb", 0.3174, 0.2689, 0.5476], ["O", 0.7723, 0.0376, 0.7445], ["O", 0.4126, 0.9821, 0.8081], ["O", 0.4571, 0.2719, 0.5129], ["O", 0.9949, 0.1981, 0.7537], ["O", 0.2374, 0.6481, 0.5308], ["O", 0.4972, 0.1029, 0.7434], ["Ta", 0.7939, 0.4964, 0.8674], ["O", 0.4943, 0.1482, 0.8687], ["O", 0.0228, 0.5625, 0.5382], ["O", 0.2584, 0.6508, 0.7263], ["Nb", 0.7906, 0.783, 0.8487], ["O", 0.9767, 0.081, 0.5345], ["O", 0.0258, 0.564, 0.4513], ["Nb", 0.0784, 0.6125, 0.9181], ["O", 0.6663, 0.0672, 0.6622], ["Ta", 0.9623, 0.0608, 0.5886], ["O", 0.7886, 0.6586, 0.8889], ["O", 0.1764, 0.1839, 0.445], ["Nb", 0.7429, 0.2215, 0.6586], ["O", 0.6406, 0.8257, 0.6422], ["O", 0.2347, 0.1364, 0.7576], ["O", 0.4693, 0.7732, 0.9658], ["O", 0.9568, 0.2567, 0.8546], ["O", 0.0476, 0.0571, 0.9053], ["O", 0.5184, 0.4005, 0.7025], ["O", 0.1004, 0.4606, 0.6186], ["Ta", 0.6435, 0.1454, 0.7624], ["O", 0.6011, 0.2986, 0.6398], ["O", 0.6343, 0.8411, 0.8436], ["O", 0.0208, 0.9926, 0.456], ["O", 0.4606, 0.6497, 0.8966], ["Ta", 0.3527, 0.2403, 0.8846], ["O", 0.4875, 0.6444, 0.689], ["O", 0.9362, 0.2292, 0.4685], ["Ta", 0.0746, 0.3779, 0.8596], ["O", 0.4968, 0.5267, 0.7629], ["O", 0.0506, 0.0501, 0.8176], ["Nb", 0.2105, 0.0255, 0.8089], ["O", 0.1232, 0.1164, 0.9858], ["O", 0.1248, 0.79, 0.679], ["O", 0.3822, 0.3923, 0.9796], ["Ta", 0.9322, 0.0618, 0.7283], ["O", 0.6266, 0.6115, 0.9878], ["O", 0.5762, 0.2699, 0.9529], ["O", 0.5094, 0.1088, 0.444], ["O", 0.1651, 0.5343, 0.8635], ["O", 0.6002, 0.9949, 0.5768], ["O", 0.7951, 0.1346, 0.8998], ["Ta", 0.5243, 0.281, 0.4604], ["Ta", 0.6268, 0.4223, 0.7459], ["Nb", 0.0366, 0.329, 0.6451], ["Nb", 0.1506, 0.5647, 0.5705], ["O", 0.0963, 0.6847, 0.7893], ["Ta", 0.9361, 0.0865, 0.8707], ["O", 0.7001, 0.2576, 0.4596], ["O", 0.8533, 0.8464, 0.4248], ["O", 0.2289, 0.7239, 0.9028], ["Nb", 0.5273, 0.9946, 0.8449], ["O", 0.8732, 0.9231, 0.856], ["O", 0.9707, 0.6812, 0.7281], ["Nb", 0.1919, 0.8498, 0.6327], ["O", 0.1998, 0.1685, 0.525], ["O", 0.2471, 0.9921, 0.6749], ["O", 0.1473, 0.3379, 0.8089], ["Nb", 0.7048, 0.9718, 0.614], ["O", 0.863, 0.9188, 0.5956], ["O", 0.0242, 0.7958, 0.5022], ["O", 0.9681, 0.4823, 0.8996], ["O", 0.3746, 0.9021, 0.4266], ["Nb", 0.4299, 0.3097, 0.6537], ["Ta", 0.1334, 0.3146, 0.753], ["Ta", 0.1773, 0.7031, 0.8403], ["O", 0.638, 0.5361, 0.8406], ["O", 0.3636, 0.1958, 0.9379], ["Ta", 0.126, 0.772, 0.7361], ["O", 0.7419, 0.3645, 0.8938], ["O", 0.0132, 0.9164, 0.7363], ["O", 0.3445, 0.6406, 0.8248], ["O", 0.7775, 0.4055, 0.969], ["O", 0.7088, 0.2643, 0.7179], ["Ta", 0.492, 0.7959, 0.6666], ["O", 0.6191, 0.3073, 0.7867], ["O", 0.2481, 0.4167, 0.551], ["O", 0.3738, 0.3144, 0.4326], ["O", 0.8662, 0.8797, 0.9849], ["O", 0.0276, 0.7147, 0.8696], ["O", 0.3661, 0.8186, 0.6296], ["O", 0.2844, 0.3985, 0.7425], ["O", 0.8631, 0.4034, 0.424], ["O", 0.4125, 0.3976, 0.8685], ["O", 0.7172, 0.1005, 0.9745], ["Ta", 0.3629, 0.8134, 0.9248], ["O", 0.3669, 0.2522, 0.6011], ["Ta", 0.0632, 0.1304, 0.4844], ["O", 0.1857, 0.3058, 0.8927], ["O", 0.9093, 0.4825, 0.8232], ["Ta", 0.4655, 0.5563, 0.8534], ["O", 0.6637, 0.6486, 0.4266], ["O", 0.3401, 0.4555, 0.6636], ["O", 0.12, 0.2984, 0.6919], ["O", 0.105, 0.9675, 0.6044], ["O", 0.837, 0.7077, 0.801], ["Nb", 0.1068, 0.6702, 0.4899], ["Ta", 0.9197, 0.5788, 0.7692], ["O", 0.9162, 0.1103, 0.6762], ["O", 0.3785, 0.1851, 0.6845], ["O", 0.4424, 0.9129, 0.8895], ["Ta", 0.753, 0.2453, 0.9441], ["O", 0.925, 0.2323, 0.9612], ["O", 0.808, 0.1403, 0.606], ["O", 0.6552, 0.0723, 0.8128], ["O", 0.8692, 0.3491, 0.6526], ["O", 0.275, 0.9239, 0.9552], ["O", 0.2139, 0.8704, 0.8349], ["O", 0.0521, 0.2052, 0.6076], ["O", 0.4551, 0.9049, 0.7063], ["O", 0.1844, 0.5355, 0.9541], ["Nb", 0.3334, 0.0363, 0.7186], ["O", 0.2686, 0.1352, 0.847], ["Ta", 0.3738, 0.5251, 0.718], ["O", 0.0002, 0.7052, 0.9572], ["O", 0.2386, 0.9029, 0.7532], ["O", 0.545, 0.4581, 0.457], ["O", 0.7718, 0.5171, 0.747], ["O", 0.1508, 0.711, 0.6035]]}, "definitions": "The barrier for holes is the channel's valence edge less the insulator's, and that for electrons is the insulator's conduction edge less the channel's. By our own rule, the glass's valence edge passes over one filled level for every 20 anions, which in oxides usually puts it 0.2 to 0.7 eV under the highest, and with nitrogen can put it further. Its conduction edge passes over up to as many empty levels that are spread over fewer than ten atoms.", "run_times": ["r²SCAN and HSE06 on the channel's crystal in our DFT code (8 atoms): 120 s on 16 vCPUs (Intel Xeon).", "melt, quench and vibrations of the glass with PET-MAD, 6 runs (98 atoms): 1,461 to 2,230 s each on 4 vCPUs (AMD EPYC).", "r²SCAN relaxation of the glass in our DFT code, 6 runs (98 atoms): 199 to 407 s each on 16 vCPUs (AMD EPYC).", "levels of the glass in our DFT code, once with HSE06 and twice with dielectric-dependent PBE0, 6 runs (98 atoms): 219 to 662 s each on 16 vCPUs (AMD EPYC, Intel Xeon).", "melt and quench of the insulator on the channel with PET-MAD, 10 runs (216 atoms): 791 to 1,218 s each on 16 vCPUs (AMD EPYC, Intel Xeon).", "r²SCAN relaxation of the stack in our DFT code, 10 runs (216 atoms): 225 to 637 s each on 16 vCPUs (AMD EPYC, Intel Xeon)."]}